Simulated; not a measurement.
{"series": "Core levels of the products of the adsorption of the hydrides of C, N, O and F on bare amorphous InGaZnO₄", "what_changes": "the element", "about": "These values are gathered from the members' own records, and the series may have further members that aren't given here. A pair of members is compared in the methods that have both. The methods disagree on it if two put it in opposite orders, each by more than any stated margin, and it's otherwise too close to tell if one is within that margin. Signs are counted likewise. A percentage is null where the mean size is within the margin. Agreement between methods doesn't show that they're right.", "quantities": [{"quantity": "shift of the named atom's line from the free molecule's, in eV", "methods_and_checks": ["Plane-wave PAW DFT in VASP 6.6.1, as the difference of total energies with and without a core hole, corrected on a surface for the hole's periodic images. Each functional takes the same structure, which r²SCAN+rVV10 in our DFT code relaxed, mostly from a learned potential's proposal. Each element's binding energies are tied to one measured line, so the functionals' agreement on their size shows little, and it's their changes between members that test them. The runs have a frozen core, and on our test molecules r²SCAN's 2p shifts of Al, Si, P and S were on average 6 to 7% larger than all-electron PySCF's, by up to 0.6 eV, and some metals' were off by as large a share or more. A small shift whose initial- and final-state parts nearly cancel can be off by a larger one. A member with unlike atoms of an element gives the sort that its note names. Unless the quantity names an element, that atom can be of another element from one member to the next, as the one that binds comes first. Outside metals each face has its own zero, its vacuum level, so a change of binding energy between faces includes that of their potentials, and spectra wouldn't show it as it stands. Members can differ in their site and coverage, and their own records have the known errors."], "members": [{"member": "H2O", "note": "1s of O in OH, bonded to H, and to Ga and In of the surface; counted from free H2O's O bonded to 2 H; its sort is unchecked against measurements", "r²SCAN": -1.47, "HSE06": -1.38, "PBEsol": -1.57}, {"member": "HF", "note": "1s of F, bonded to Zn and In of the surface; counted from free HF's F bonded to H; its sort is unchecked against measurements", "r²SCAN": -3.55, "HSE06": -3.59, "PBEsol": -3.7}], "agreement": {"margin": 0.1, "all methods": {"on_each_member's_sign": {"agree": 2, "disagree": 0}, "on_each_pair's_order": {"agree": 1, "disagree": 0}}, "HSE06 against r²SCAN": {"on_each_member's_sign": {"agree": 2, "disagree": 0}, "on_each_pair's_order": {"agree": 1, "disagree": 0}, "mean_difference": 0.025, "mean_absolute_difference_as_percent_of_the_mean_size": 2.6, "mean_absolute_difference_in_changes_between_members_as_percent_of_their_mean_size": 6.3}, "PBEsol against r²SCAN": {"on_each_member's_sign": {"agree": 2, "disagree": 0}, "on_each_pair's_order": {"agree": 1, "disagree": 0}, "mean_difference": -0.125, "mean_absolute_difference_as_percent_of_the_mean_size": 5.0, "mean_absolute_difference_in_changes_between_members_as_percent_of_their_mean_size": 2.4}}}, {"quantity": "shift from the substrate's own line, of a surface atom that the species has changed, in eV", "methods_and_checks": ["Plane-wave PAW DFT in VASP 6.6.1, as the difference of total energies with and without a core hole, corrected on a surface for the hole's periodic images. Each functional takes the same structure, which r²SCAN+rVV10 in our DFT code relaxed, mostly from a learned potential's proposal. Each element's binding energies are tied to one measured line, so the functionals' agreement on their size shows little, and it's their changes between members that test them. The runs have a frozen core, and on our test molecules r²SCAN's 2p shifts of Al, Si, P and S were on average 6 to 7% larger than all-electron PySCF's, by up to 0.6 eV, and some metals' were off by as large a share or more. A small shift whose initial- and final-state parts nearly cancel can be off by a larger one. A member with unlike atoms of an element gives the sort that its note names. Unless the quantity names an element, that atom can be of another element from one member to the next, as the one that binds comes first. Outside metals each face has its own zero, its vacuum level, so a change of binding energy between faces includes that of their potentials, and spectra wouldn't show it as it stands. Members can differ in their site and coverage, and their own records have the known errors."], "members": [{"member": "H2O", "note": "3d5/2 of surface In bonded to 3 O, and to O of the species; its sort is unchecked against measurements", "r²SCAN": 0.79, "HSE06": 0.83, "PBEsol": 0.78}, {"member": "HF", "note": "3d5/2 of surface In bonded to 4 O, and to F of the species; its sort is unchecked against measurements", "r²SCAN": 0.38, "HSE06": 0.41, "PBEsol": 0.33}], "agreement": {"margin": 0.1, "all methods": {"on_each_member's_sign": {"agree": 2, "disagree": 0}, "on_each_pair's_order": {"agree": 1, "disagree": 0}}, "HSE06 against r²SCAN": {"on_each_member's_sign": {"agree": 2, "disagree": 0}, "on_each_pair's_order": {"agree": 1, "disagree": 0}, "mean_difference": 0.035, "mean_absolute_difference_as_percent_of_the_mean_size": 6.0, "mean_absolute_difference_in_changes_between_members_as_percent_of_their_mean_size": 2.4}, "PBEsol against r²SCAN": {"on_each_member's_sign": {"agree": 2, "disagree": 0}, "on_each_pair's_order": {"agree": 1, "disagree": 0}, "mean_difference": -0.03, "mean_absolute_difference_as_percent_of_the_mean_size": 5.1, "mean_absolute_difference_in_changes_between_members_as_percent_of_their_mean_size": 9.8}}}]}